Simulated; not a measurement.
{"formula": "FeSbS", "space_group": "P2_1/c", "property": "point defect", "of": {"defect": "S vacancy"}, "method": {"name": "r²SCAN supercell at one k-point, searched from several starting structures in PBEsol, corrected for its size, and set against HSE06's band edges", "program": "VASP 6.6.1, with our DFT code for the band edges and the permittivity, and pydefect 0.10.1 for the correction", "known_error": "Seven anion vacancies' levels were 0.6 eV from measured ones on average; formation energies were 0.5 eV off for Schottky and Frenkel pairs, nearly all in halides, and a like calculation of neutral oxygen vacancies was 0.8 eV off."}, "notes": ["Charges from +2 to −4 were calculated, in a supercell of 72 atoms whose images lie 11.2 Å apart. There, at one mean-value k-point, away from Γ, VASP relaxed 20 defect structures with PBEsol, and then, with r²SCAN, the best at each charge that the defect held. A relaxation stops, often at its first step in the second functional, once it is predicted to gain under 4 meV more in the first or 8 meV in the second, and that gain is counted. One that runs out of steps may have up to 50 meV left. The size correction (after Kumagai and Oba) uses a static permittivity of 33 to 35 by axis."], "caution": "Some of these results are doubtful; see the notes after them.", "values": {"host_band_gap_eV": 1.31, "stable_charges": [1, 0, -1, -2], "transition_levels": [{"charges": "+1/0", "above_valence_band_eV": 0.63, "below_conduction_band_eV": 0.68}, {"charges": "0/-1", "above_valence_band_eV": 0.75, "below_conduction_band_eV": 0.56}, {"charges": "-1/-2", "above_valence_band_eV": 1.14, "below_conduction_band_eV": 0.17}], "formation_energy_with_fermi_level_at_valence_band_top_eV": {"+1": 1.85, "0": 2.48, "-1": 3.23, "-2": 4.38}, "formation_energy_with_fermi_level_in_mid_gap_eV": 2.48, "growth_for_these_energies": {"favours_the_defect": "most", "chemical_potentials_from_elements_at_0_K_eV": {"S": -1.1}, "in_equilibrium_with": ["the phases into which the crystal would decompose, in its place", "elemental Fe", "solid FeS from the Materials Project"]}, "opposite_growth": {"chemical_potentials_from_elements_at_0_K_eV": {"S": -0.67}, "in_equilibrium_with": ["the phases into which the crystal would decompose, in its place", "solid FeS from the Materials Project", "solid Fe₄S₅ from Alexandria"], "adds_to_formation_energy_eV": 0.43}, "unpaired_electrons": {"+1": null, "0": null, "-1": 1, "-2": null}, "capture_of_a_carrier": {"charge_before": 1, "captures": "electron", "zero_phonon_line_eV": 0.68, "relaxation_energy_eV": 0.2, "mean_phonon_energy_meV": 32, "huang_rhys_factor": 6.4, "classical_barrier_to_nonradiative_capture_eV": 0.29, "emission_peak_if_radiative_eV": 0.48, "emission_width_at_300_K_eV": 0.26}}, "structure": {"cell": {"a": 6.018, "b": 5.908, "c": 5.996, "beta": 112.19}, "sites": [["Fe", "4e", 0.1986, 0.0169, 0.1972], ["Sb", "4e", 0.3527, 0.6319, 0.1305], ["S", "4e", 0.1415, 0.137, 0.8288]], "relaxed_in": "r²SCAN", "starting_structure": "a measured one from the Crystallography Open Database"}, "ground_state": {"method": "r²SCAN", "program": "our DFT code", "energy_above_hull_meV_per_atom": 114, "magnetic_order": "none"}, "notes_on_the_results": {"notes": ["Aligned by the mean electrostatic potential, HSE06's valence-band top lies 0.38 eV below r²SCAN's, and its conduction-band bottom 0.11 eV above r²SCAN's, whose gap is 0.83 eV with the supercell's settings. These values leave out spin–orbit coupling, which hardly changes the ground state's gap. Unless it is said below, a deep level stays put while those edges move, so its depth changes by that edge's shift.", "At a charge of −2 the electron has a wide orbital made of the band's own states, so that electron's energy is counted from the conduction-band bottom, and moves with it from r²SCAN to HSE06.", "At a charge of 0, with two unpaired electrons and 39% of the atoms' spin on two Fe, its 3 nearest Fe (at first 2.19 to 2.26 Å away) move about 0.05 Å outwards, and its nearest Sb (at first 2.59 Å away) moves about 0.4 Å inwards. At a charge of −1, with one unpaired electron and 49% of the atoms' spin on two Fe, its 3 nearest Fe (at first 2.19 to 2.26 Å away) move about 0.1 Å outwards, and its nearest Sb (at first 2.59 Å away) moves about 0.4 Å inwards. At a charge of +1, with three unpaired electrons and 46% of the atoms' spin on three Fe, its 3 nearest Fe (at first 2.19 to 2.26 Å away) move by under 0.05 Å on average, and its nearest Sb (at first 2.59 Å away) moves about 0.4 Å inwards. At a charge of −2, with two unpaired electrons and 51% of the atoms' spin on two Fe, its 3 nearest Fe (at first 2.19 to 2.26 Å away) move about 0.1 Å outwards, and its nearest Sb (at first 2.59 Å away) moves about 0.4 Å inwards.", "These energies put the crystal 114 meV per atom above its competing phases of other formulas, so it is taken as level with them, which narrows the chemical potentials' range or fixes them.", "At a charge of +1 the defect can capture an electron from the conduction-band bottom, which frees 0.68 eV. The atoms then move, by 1.5 amu^½ Å in mass-weighted distance, and give 0.20 eV to phonons, so the emission peaks at 0.48 eV. Of that relaxation, 0.02 eV is the correction for the cell's size, mostly for the ions' polarisation beyond it. The motion and its forces are only those within the cell. By the forces that set off that motion, the phonons' mean energy is 32 meV, and so the Huang–Rhys factor is 6.4. That makes the band 0.19 eV wide at half its height in the cold, and 0.26 eV at 300 K. The two states' parabolas cross 0.29 eV up, which is the classical barrier to capture without light. Any error in HSE06's gap passes into these energies. Stiff modes rule the phonons' mean energy, so the Huang–Rhys factor is a lower bound. In our tests in GaN, this method's emission peaks were 0.15 to 0.9 eV too low.", "The spin isn't settled, since with one unpaired electron the charge of +1 lies only about 0.01 eV higher than with three; and with four unpaired electrons the charge of 0 lies only about 0.14 eV higher than with two; and with no unpaired electrons the charge of −2 lies only about 0.01 eV higher than with two. This method has missed carriers that trap themselves on low-spin Co in its oxides, so it may miss one on Fe here, and a level near a band edge may in truth be deeper. That near the conduction-band bottom, and at so high a charge, (−1/−2) may not lie in the gap at all, given the error of the correction for the cell's size.", "These numbers aren't settled, and are only for information. With the Fermi level at the valence-band top, the formation energy came out at 3.13 eV at a charge of +2.", "With the Fermi level at the valence-band top, the formation energy is 5.76 eV at a charge of −3 and 7.36 eV at −4. By these runs those charges are never stable, and in a larger cell the defect may not keep them.", "No growth is in equilibrium with so unstable a crystal. Its own atoms' chemical potentials are on average 0.11 eV higher than those that are used, and one element's may be many times that, which would shift the formation energies, but not the levels.", "The charge 0 is stable by only 0.06 eV, which is within this method's error, so it may not be stable at all. Each charge's spin was chosen at a k-point that splits degenerate levels, and in PBEsol unless another came close there, so a higher one may be the true one. HSE06 may make the gap of a non-magnetic compound of Fe far too wide, as it does pyrite's by over 1 eV, so levels may lie nearer one edge or both than is given. The edges' error also passes into the formation energies of charged states, and of those with a shallow or localised carrier.", "The remaining notes are on the crystal's structure and ground state.", "Without spin–orbit coupling, a narrow gap in r²SCAN of a compound of Sb, Te, Hg or Tl can be too wide as well as too narrow."]}, "run_times": {"this_property": ["Our DFT code, r²SCAN single point (12 atoms, 48 k-points): 9 s on 4 vCPUs (AMD EPYC).", "Our DFT code, HSE06 single point with band energies (12 atoms, 80 k-points, bands at 4 k-points): 2.6 min on 16 vCPUs (AMD EPYC).", "Our DFT code, HSE06 single point (12 atoms, 80 k-points): 82 s on 16 vCPUs (AMD EPYC).", "Our DFT code, r²SCAN single point with band energies (12 atoms, 96 k-points, bands at 4 k-points): 12 s on 4 vCPUs (AMD EPYC).", "Our DFT code, r²SCAN DFPT Γ-point phonons, permittivity and Born charges with their ground state (12 atoms, 120 k-points, further k-points of its own for the field's response): 58 s on 16 vCPUs (AMD EPYC).", "pydefect, finite-size charge corrections, 25 runs: 2 to 3 s each on 4 vCPUs, summing to 54 s.", "Its runs, timed or not, include those on the perfect crystal, and any on an element, but not those behind its hull of competing phases."]}}